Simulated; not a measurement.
{"formula": "Sc3Ni7Si4", "space_group": "C2/m", "property": "optical response and colour of a metal", "method": {"name": "r²SCAN", "program": "dft", "known_error": "In our tests on 21 metals, its reflectance near 633 nm missed the measured one by 4 percentage points in the median, but by 19 to 28 in copper, TiN and AuAl₂, and in an earlier test by 38 in VN."}, "notes": ["The spectrum is that of independent particles, without local fields or spin–orbit coupling. The free electrons' damping isn't calculated, but taken as 0.1 eV. The transitions between bands are smeared by 0.1 eV, and their lifetimes, which would smooth peaks and dips, are left out.", "A reflectance is a flat surface's at normal incidence, and the colour is that of its mirror reflection in daylight. They and ε are means over polarisations. The film is free-standing and has that mean ε, and the sunlight is AM1.5G. The sphere is far smaller than the wavelength, and a value for a range is a mean over photon energy.", "The lowest plasmon is taken as the first energy at which ε₁ rises through zero with an ε₂ under 2, or under 5 if that zero is sharp. The strongest peak of energy loss can lie far higher. Over 8 eV ε₁ often grazes zero, so the plasmon can be many eV wide, and another zero could have counted. Its energy hasn't been tested against measurement."], "values": {"unscreened_plasma_energy_of_free_electrons_eV": 2.63, "least_unscreened_plasma_energy_over_polarisations_eV": 2.13, "polarisation_of_plasmon_and_onset": "in the direction in which the crystal conducts best", "lowest_plasmon_eV": 17.73, "interband_onset_eV": null, "reflectance_percent": {"450 nm": 50, "550 nm": 53, "633 nm": 56, "650 nm": 56}, "permittivity_at_633_nm": {"ε1": -1.6, "ε2": 22}, "interband_ε2": {"0.5 eV": 86, "0.75 eV": 52, "1 eV": 32, "1.25 eV": 26, "1.5 eV": 24, "2 eV": 21, "3 eV": 12, "5 eV": 7.7}, "plasmonic_quality_−ε1/ε2_at_633_nm": 0.07, "colour_CIELAB": {"L*": 79, "a*": 0, "b*": 4, "C*": 4}, "sunlight_absorbed_by_an_opaque_piece_percent": 43, "daylight_through_a_10_nm_film_percent": 24, "width_of_hyperbolic_range_eV": 0.0, "absorption_of_a_small_sphere_in_water_um2_per_um3": {"400 to 700 nm": 16, "700 to 1350 nm": 5.4}, "mean_interband_ε2_from_800_to_2500_nm": 40}, "structure": {"cell": {"a": 14.063, "b": 3.704, "c": 8.668, "beta": 125.26}, "sites": [["Sc", "2a", 0, 0, 0], ["Sc", "4i", 0.3248, 0, 0.3301], ["Ni", "2c", 0, 0, 0.5], ["Ni", "4i", 0.1651, 0, 0.425], ["Ni", "4i", 0.3114, 0, 0.9731], ["Ni", "4i", 0.4912, 0, 0.7137], ["Si", "4i", 0.1116, 0, 0.8274], ["Si", "4i", 0.3359, 0, 0.7296]], "relaxed_in": "r²SCAN", "starting_structure": "a calculated one from the Alexandria database"}, "ground_state": {"method": "r²SCAN", "program": "dft", "energy_above_hull_meV_per_atom": 48, "magnetic_order": "none"}, "notes_on_the_results": {"notes": ["The free electrons' plasma energy is 2.63 eV (3.0 along b, 2.7 at 10° from a and 2.1 at 25° from c). The plasmon is given for light polarised in the direction in which the crystal conducts best. That polarisation's ε₁ first rises through zero at 1.09 eV, but with an ε₂ of 29 that is too damped to count as a plasmon. The lowest zero that is sharp, or has little loss, is the plasmon at 17.73 eV.", "For light polarised in the direction in which the crystal conducts best, the ε₂ of the transitions between bands is already over 1 at 0.3 eV, the lowest energy that is looked at, so no onset is given. A clear window, in which it stays under 1 just above the plasmon, is looked for only where the plasmon lies under 5 eV.", "At 633 nm, by axis, ε is −6.0 + 25i along b, −1.0 + 21i along c and 2.1 + 20i perpendicular to the bc plane. Depending on the polarisation, the reflectance runs from 52 to 62%, a contrast of 9 points by the unrounded values.", "The absorption of a small sphere of it in water has no strong, clear peak between 0.5 and 5 eV, but rises to 55 μm² per μm³ by 5 eV. The sphere's plasmon needs ε₁ near −3.5 and a small ε₂.", "From 5.03 eV to 6.53 eV, ε₁ is negative for one polarisation and positive for another, and that is the widest of several such stretches. But to count as hyperbolic it has to be larger in size than ε₂ in both, and no such range is 0.05 eV wide. Within that stretch it comes nearest at 5.40 eV, where ε is −0.83 + 7.5i at 24° from c and 1.2 + 7.5i at 11° from a."]}, "run_times": {"this_property": ["r²SCAN single point with independent-particle optics (14 atoms, 324 k-points, 162-point k-mesh for the optics, 197 bands, k·p interpolation between the k-points): 43 s on 16 vCPUs (AMD EPYC)."]}}